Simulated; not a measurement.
{"material": "amorphous Al₂Be₂O₅ on monolayer MoS₂", "family": "amorphous insulators on monolayer channels", "design": {"channel": "MoS2", "host": "Al", "guest": "Be", "share": 0.5, "nitrogen": 0}, "what": "band alignment of amorphous Al₂Be₂O₅ and monolayer MoS₂, as the mean of 16 stacks", "method": "A stack is periodic, with one perfect trigonal prismatic sheet of 12 formula units between the two faces of a film of the insulator. The film was melted and quenched alone by the learned potential PET-MAD, with every mass set to 25 u, and four hydrogens on each face, which extra anions balance (two H₂O in an oxide). Restraints kept it within 21 Å, the anions apart, and each hydrogen on an anion near its face. That potential, with D3's dispersion, laid the sheet on the film and set the stack's height. Then r²SCAN+rVV10 relaxed its atoms for up to about eight steps at Γ, and r²SCAN at one other k-point lined up the sheet and the film's middle by the potentials at their atoms. The insulator's edges are medians over 6 cells of the glass alone, which PET-MAD quenched and r²SCAN relaxed. They are from PBE0 with 1/ε∞ of exact exchange, in one snapshot of PET-MAD's zero-point and 300 K vibrations. The sheet is cut from the 2H crystal, as r²SCAN+rVV10 relaxes that. Its edges are the free sheet's in HSE06, each moved as spin–orbit coupling moves r²SCAN's. The code is our DFT code, but for the crystal, the spin–orbit shifts and the glass's ε∞, which are VASP's. The optical permittivity is from r²SCAN in VASP.", "check_against_measurements": {"summary": "This method failed its check, against 20 barriers for holes by photoemission on MoS₂ and WS₂ of one or more layers. A change of insulator was 1.31 eV off (root mean square), where 0.5 was allowed and predicting no change gives 1.28. The values were 1.0 eV off, and the worst, one each of TiO₂ and ZnO, 2.5 eV. Three changes of channel on silica were 0.95 eV off, against 0.57. Six conduction edges by internal photoemission were from 0.4 eV too low to 1.4 eV too high. These figures are from before hydrogen was tethered to the anions in the melt. The channel's gap, which the barrier for electrons subtracts, is unchecked, as are the density, the permittivity and the bonds.", "properties": {}}, "caveats": ["The barriers rest on the dipoles of the film's faces, which the potential and the assumed amount of hydrogen set, and the standard errors leave that out. The potential feels no long-range field, and nothing keeps a film unpolarised. So a stack's barriers are for the film's middle, between faces whose own can differ by 2 eV. An insulator that is grown on a sheet may meet it quite differently, and its screening of the sheet's gap isn't included.", "A stack has a gap if r²SCAN gives it over 0.3 eV at its one k-point. The others are averaged in, and the mean is unsound if they are the majority.", "By our own rule, a cell is partly crystallised if its cations' strongest Bragg peak is over half a perfect crystal's. Glassy ones have 0.15 to 0.4 of it, and some lie between.", "The hybrid's gaps of these glasses can miss those of real films by about 2 eV either way. Silica's is 9.9 eV against a measured 8.9 (Afanas'ev and Stesmans, 2000).", "The quick quench leaves defects in some films, such as molecules of water, or silicon with under four anions."], "against_photoemission": "This very pair wasn't compared. In the check's Al₂O₃ on monolayer MoS₂, the insulator's conduction edge over the channel's valence edge is 0.31 eV above one group's measured value, and the barrier for holes is 0.61 eV below one group's measured value. In the check's Al₂O₃ on multilayer MoS₂, the barrier for holes is within 0.1 eV of the median of 2 series of measurements (whose values span 0.0 eV). In the check's Al₀.₅₇Hf₀.₄₃O₁.₇₂ on multilayer MoS₂, the barrier for holes is 0.18 eV below one group's measured value. In the check's Al₀.₇₁Hf₀.₂₉O₁.₆₅ on multilayer MoS₂, the barrier for holes is 0.25 eV below one group's measured value. This design may miss by another amount.", "percent_of_stacks_with_a_gap": 100.0, "channel_gap_ev": 2.088, "values": {"electron_barrier_ev": 2.913, "hole_barrier_ev": 2.667, "insulator_gap_ev": 7.668, "density_g_cm3": 2.587, "optical_permittivity": 2.564}, "standard_errors_of_sampling": {"electron_barrier_ev": 0.102, "hole_barrier_ev": 0.129, "insulator_gap_ev": 0.061, "density_g_cm3": 0.013, "optical_permittivity": 0.006}, "standard_deviation_between_stacks_ev": 0.364, "with_the_glass_edges_from": {"r2scan": {"electron_barrier_ev": 2.014, "hole_barrier_ev": 0.606}, "hse06": {"electron_barrier_ev": 2.261, "hole_barrier_ev": 1.458}, "dielectric_dependent_pbe0_at_rest": {"electron_barrier_ev": 3.037, "hole_barrier_ev": 2.826}}, "partly_crystallised_but_counted_with_the_rest": {"stacks": "0 of 16", "cells_of_the_glass": "0 of 6"}, "estimate_for_four_sheets": {"how": "No such stack was calculated. Four free sheets' edges are placed by the potentials at their outermost sheet's atoms, in the monolayer's line-up. They are from a 6×6 k-mesh, which can widen the gap by about 0.1 eV.", "electron_barrier_ev": 2.921, "hole_barrier_ev": 3.207, "channel_gap_ev": 1.541}, "definitions": "The barrier for holes is the channel's valence edge less the insulator's, and that for electrons is the insulator's conduction edge less the channel's. By our own rule, the glass's valence edge passes over one filled level for every 20 anions, which in oxides usually puts it 0.2 to 0.7 eV under the highest, and with nitrogen can put it further. Its conduction edge passes over up to as many empty levels that are spread over fewer than ten atoms.", "run_times": ["r²SCAN and HSE06 on the channel in our DFT code, 2 runs (3 to 12 atoms): 8 to 30 s each on 16 vCPUs (AMD EPYC, Intel Xeon).", "melt, quench and vibrations of the glass with PET-MAD, 6 runs (135 atoms): 2,128 to 3,064 s each on 4 vCPUs (AMD EPYC).", "r²SCAN relaxation of the glass in our DFT code, 6 runs (135 atoms): 170 to 282 s each on 16 vCPUs (AMD EPYC, Intel Xeon).", "levels of the glass in our DFT code, once with HSE06 and twice with dielectric-dependent PBE0, 6 runs (135 atoms): 142 to 281 s each on 16 vCPUs (AMD EPYC, Intel Xeon).", "melt and quench of the film with PET-MAD, 16 runs (156 atoms): 2,187 to 2,995 s each on 4 vCPUs (AMD EPYC).", "relaxation of the sheet on the film with PET-MAD and D3, 16 runs (192 atoms): 535 to 878 s each on 4 vCPUs (AMD EPYC).", "r²SCAN+rVV10 relaxation of the stack in our DFT code, 16 runs (192 atoms): 55 to 105 s each on 16 vCPUs (AMD EPYC, Intel Xeon)."]}